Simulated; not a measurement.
{"formula": "Na2PaSb2Se6", "space_group": "C2/m", "property": "relaxed structure and formation energy", "method": {"name": "r²SCAN+rVV10", "program": "dft", "known_error": "On compounds of Pa to Cm in our tests, with or without rVV10, it missed over 50 measured formation enthalpies by 0.07 to 0.08 eV per atom and 147 volumes by 2.2% on average. Its competing phases and elements may have used any of our builds. Put on one zero, their energies agreed within 0.13 meV per atom in nine of ten, but about one magnetic run in fifty ended in another state."}, "notes": ["A learned potential took the relaxation's first steps, and DFT finished it. No distortion of lower symmetry was looked for, except any that an order of spins or orbitals brings, so the crystal may be unstable against one.", "The values with spin–orbit coupling rest on a further run, with no atom moved and the spins started along c. All the others leave it out. With Pa to Cm we haven't tested the coupling's effect on the formation energy against measurement, and it can differ much between functionals and between programs.", "The hull is built from a list of measured and predicted phases of these elements, in the same method. Most of those were relaxed by a learned potential and then loosely by DFT, which in a few left the potential's cell as it was.", "In our tests the cohesive energies of Th to Cm missed by up to 1 eV per atom.", "A label such as Se1 counts that element's sites, in the structure's order.", "Our list of phases has no other structure of this formula, so none was compared.", "Few compounds of Pa have been made, so a missing competing phase is likelier than usual.", "A partly filled 5f shell has several states in r²SCAN, and a calculation can end in one that is up to 0.1 eV per atom above the lowest, with another gap and another ranking of the magnetic orders.", "The moments on protactinium are the spins alone, without the orbital moment, which opposes the spin and is usually as large or larger. The real moments on protactinium, and their order, may be quite different, or they may vanish.", "Protactinium has no stable isotope, so this crystal is radioactive.", "With spin–orbit coupling a gap in r²SCAN+rVV10 is usually too narrow, so it needn't be nearer the real one than the gap without.", "r²SCAN+rVV10 can choose the wrong magnetic order, or give one to a crystal that really has none."], "caution": "Some of these results are doubtful; see the notes after them.", "structure": {"cell": {"a": 7.174, "b": 12.437, "c": 7.304, "beta": 109.89}, "sites": [["Na", "4g", 0, 0.1682, 0], ["Pa", "2c", 0, 0, 0.5], ["Sb", "4h", 0, 0.3307, 0.5], ["Se", "4i", 0.2482, 0, 0.2668], ["Se", "8j", 0.2452, 0.168, 0.7323]], "relaxed_in": "r²SCAN+rVV10", "before_relaxation": {"source": "a calculated one from the Alexandria database", "space_group": "C2/m", "cell": {"a": 7.311, "b": 12.512, "c": 7.479, "beta": 109.89}, "sites": [["Na", "4g", 0, 0.17, 0], ["Pa", "2c", 0, 0, 0.5], ["Sb", "4h", 0, 0.3305, 0.5], ["Se", "4i", 0.2427, 0, 0.2745], ["Se", "8j", 0.2411, 0.1661, 0.7249]]}}, "values": {"formation_energy_eV_per_atom": -0.964, "energy_above_hull_meV_per_atom": 45, "cohesive_energy_eV_per_atom": 3.78, "band_gap_eV": 0.73, "gap_is_direct": false, "least_direct_gap_eV": 0.75, "density_g_per_cm3": 5.39, "volume_Å3_per_atom": 27.85, "magnetic_order": "ferromagnetic", "kind_of_order_is_decided_in_this_method": false, "net_moment_μB_per_formula_unit": 1.0, "formation_energy_with_spin_orbit_eV_per_atom": -0.958, "band_gap_with_spin_orbit_eV": 0.52, "dimensions_of_bonding": 3, "is_polar": false, "nearest_neighbours_Å": {"Sb–Se": 2.83, "Pa–Se": 2.85, "Na–Se": 2.98}, "neighbours": {"Na": "6 Se (2 at 2.98, 2 at 3.00 and 2 at 3.04 Å) [NaSe₆ octahedron, angles 86 to 94°]", "Pa": "6 Se (2 at 2.85 and 4 at 2.88 Å) [PaSe₆ octahedron]", "Sb": "6 Se (2 at 2.83, 2 at 2.89 and 2 at 2.92 Å) [SbSe₆ octahedron]", "Se1": "1 Pa at 2.85 Å, 2 Sb at 2.92 Å and 2 Na at 3.00 Å", "Se2": "2 Sb at 2.83 and 2.89 Å, 1 Pa at 2.88 Å and 2 Na at 2.98 and 3.04 Å"}, "lowest_mixture_of_other_formulas": [{"formula": "Na3PaSe4", "space_group": "P2/c", "share_of_atoms": 0.485, "formation_energy_eV_per_atom": -1.528, "structure_is_by_analogy": true}, {"formula": "Sb2Se3", "space_group": "Pnma", "share_of_atoms": 0.379, "formation_energy_eV_per_atom": -0.289, "structure_is_from": "the Materials Project"}, {"formula": "Pa2Se5", "space_group": "C2/c", "share_of_atoms": 0.106, "formation_energy_eV_per_atom": -1.496, "structure_is_from": "Alexandria"}, {"formula": "Sb", "share_of_atoms": 0.03}], "energy_above_that_mixture_meV_per_atom": 45}, "notes_on_the_results": {"notes": ["Through its 6 Se, Na shares edges with 3 Na, 2 Pa and 4 Sb, and corners with 2 Pa and 4 Sb. Through its 6 Se, Pa shares edges with 4 Na and 6 Sb, and corners with 4 Na. Through its 6 Se, Sb shares edges with 4 Na, 3 Pa and 3 Sb, and corners with 4 Na.", "The formation energy is relative to bcc Na, tetragonal Pa, rhombohedral Sb and trigonal Se.", "The magnetic order is undecided, since the lowest states are too close to rank with confidence.", "The magnetic order is in doubt, since the runs that ranked the orders may have filled the orbitals differently.", "The band gap is indirect, from the zone-boundary point k = (0, 1, 0) to the zone-boundary point k = (0.5, 0.5, −0.5). Both edges of the gap belong to the majority spin. The least direct gap within one spin lies at the zone-boundary point k = (0.5, 0.5, −0.5). r²SCAN puts the filled 5f levels of protactinium too high and the empty ones too low, so the real gap may be much wider than r²SCAN's. Here k is in the reciprocal axes of the conventional cell.", "Spin–orbit coupling changes the gap by at most a third, and on average narrows the direct gaps by under a third of the least one, so the bands are taken not to be inverted by it."]}, "run_times": {"relaxation_and_ground_state": ["The learned potential PET-MAD, first guess at the structure, which DFT may not use (11 atoms): 11 s on 4 vCPUs (AMD EPYC).", "r²SCAN+rVV10 single point, 5 runs (11 atoms): from 16 s (36 k-points, light settings) to 40 s (32 k-points, spin-polarised) on 4 vCPUs (Intel Xeon), summing to 2.7 min.", "r²SCAN+rVV10 single point, 8 runs (spin-polarised): from 14 s (22 atoms, 18 k-points, light settings) to 64 s (22 atoms, 80 k-points) on 16 vCPUs, summing to 3.4 min.", "r²SCAN+rVV10 relaxation, 2 runs (spin-polarised): 30 s (11 atoms, 63 k-points, 6 steps) and 43 s (22 atoms, 32 k-points, 2 steps) on 16 vCPUs (Intel Xeon).", "r²SCAN+rVV10 relaxation (22 atoms, 32 k-points, spin-polarised, 2 steps): 3.2 min on 32 vCPUs (Intel Xeon).", "r²SCAN+rVV10 single point, 2 runs (22 atoms, 80 k-points, spin-polarised): 1.8 to 3.0 min each on 32 vCPUs.", "r²SCAN+rVV10 single point with band energies, 3 runs (11 atoms, spin-polarised): from 16 s (36 k-points, bands at 11 k-points) to 56 s (135 k-points, bands at 152 k-points) on 16 vCPUs (Intel Xeon), summing to 97 s.", "r²SCAN+rVV10+SOC single point with band energies, 2 runs (11 atoms, 36 k-points): 41 s (with a search for the band edges over many further k-points) and 44 s (bands at 11 k-points) on 16 vCPUs (Intel Xeon).", "Together these used 6.5 vCPU-hours."]}}